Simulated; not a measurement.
{"formula": "HfRh3", "space_group": "Pm-3m", "property": "relaxed structure and ground state", "method": {"name": "BEEF-vdW", "program": "VASP 6.6.1", "in_general": "The crystal is relaxed with density functional theory in VASP, a plane-wave PAW code, using BEEF-vdW, a nonlocal van der Waals functional that was trained on molecules, solids and surfaces, with spin. DFT starts from a learned potential's guess (PET-MAD or PET-OMat) where that lies near the starting structure, and from the starting structure too where the guess goes far. A few collinear magnetic orders are tried wherever a moment survives, and the relaxation keeps the starting symmetry unless such an order lowers it. All this is at 0 K, for perfectly ordered crystals, without zero-point energy, spin–orbit coupling or a Hubbard U. VASP gives the energies, forces and stresses, and our own optimiser moves the atoms and the cell, with the stress corrected for the finite cutoff."}, "values": {"volume_Å3_per_atom": 15.53, "density_g_per_cm3": 13.02, "formation_energy_eV_per_atom": -0.74, "band_gap_eV": 0.0, "magnetic_order": "none"}, "structure": {"cell": {"a": 3.96}, "sites": [["Hf", "1a", 0, 0, 0], ["Rh", "3c", 0, 0.5, 0.5]], "relaxed_in": "BEEF-vdW", "starting_structure": "a measured one from the Crystallography Open Database", "before_relaxation": {"space_group": "Pm-3m", "cell": {"a": 3.911}, "sites": [["Hf", "1a", 0, 0, 0], ["Rh", "3c", 0, 0.5, 0.5]]}}, "measured": ["Measured at an unlisted temperature: a = 3.911 Å (Transactions of the American Institute of Mining, Metallurgical and Petroleum Engineers 215, 976, 1959; COD 1537856). The relaxed volume is 3.8% larger."], "notes_on_the_results": {"notes": ["Relaxed HfRh₃: space group Pm-3m, 4 atoms in the primitive cell, 15.53 Å³ per atom, 13.02 g/cm³", "Neighbours: Hf has 12 Rh at 2.80 Å [cuboctahedron]. Rh has 4 Hf at 2.80 Å and 8 Rh at 2.80 Å [cuboctahedron]. The shortest Hf–Hf distance is 3.96 Å.", "Formation energy: −0.740 eV per atom, from hcp Hf (space group P6_3/mmc) and fcc Rh (space group Fm-3m).", "Magnetism: no moments. No lower state came from starting with parallel or opposed spins.", "Band gap (BEEF-vdW): none, so it is a metal. The density of states at the Fermi level, averaged over about 0.1 eV, is 0.90 per eV per atom."]}, "run_times": {"this_calculation": ["VASP, BEEF-vdW single point, 9 runs (light settings): from 14 s (4 atoms, 432 k-points) to 95 s (8 atoms, 6×6×6 k-mesh, spin-polarised) on 16 vCPUs, summing to 7.2 min.", "The learned potential PET-OMat, finite-difference Hessian to precondition DFT's relaxation, 2 runs (4 atoms): 6 to 7 s each on 4 vCPUs (AMD EPYC).", "VASP, BEEF-vdW relaxation, 2 runs (4 atoms, 3 steps): 47 s (500 k-points) and 91 s (2,048 k-points) on 16 vCPUs (Intel Xeon).", "VASP, BEEF-vdW single point with band energies (4 atoms, 686 k-points, bands at 100 k-points): 34 s on 16 vCPUs (AMD EPYC).", "Together these used 2.7 vCPU-hours."]}}